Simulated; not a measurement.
{"formula": "BaBi2B4O10", "space_group": "P2_1/c", "property": "spin–orbit splittings at the band edges", "method": {"name": "r²SCAN with spin–orbit coupling", "program": "dft", "known_error": "In our tests on 11 semiconductors with no atom heavier than tellurium, r²SCAN's split-off energies were typically 5% under the measured ones (in Carrier and Wei, arXiv:cond-mat/0403409), while its gaps are usually too narrow, and its spin splittings have had only one test against measurement (Sakano et al., arXiv:1205.3005)."}, "notes": ["The bands, and so the gap, were made self-consistent with spin–orbit coupling, with no atom moved.", "The crystal has an inversion, which with time reversal keeps every level twofold, so no band's spins are split.", "Coordinates of k are in the reciprocal axes of the conventional cell.", "The remaining notes are on the crystal's structure and ground state.", "With spin–orbit coupling a gap in r²SCAN is usually too narrow, so it needn't be nearer the real one than the gap without."], "caution": "The crystal's structure or ground state is in some doubt; see the notes after the results.", "structure": {"cell": {"a": 10.173, "b": 6.392, "c": 12.491, "beta": 102.99}, "sites": [["Ba", "4e", 0.1276, 0.0936, 0.3765], ["Bi", "4e", 0.273, 0.6493, 0.6283], ["Bi", "4e", 0.4834, 0.178, 0.6169], ["B", "4e", 0.0063, 0.1094, 0.1048], ["B", "4e", 0.1971, 0.1292, 0.659], ["B", "4e", 0.2166, 0.5842, 0.3276], ["B", "4e", 0.3879, 0.2049, 0.8297], ["O", "4e", 0.0556, 0.5818, 0.6374], ["O", "4e", 0.0889, 0.2353, 0.5766], ["O", "4e", 0.1264, 0.6641, 0.3996], ["O", "4e", 0.1323, 0.0083, 0.73], ["O", "4e", 0.2733, 0.5024, 0.0966], ["O", "4e", 0.2874, 0.7272, 0.7982], ["O", "4e", 0.2889, 0.2124, 0.2257], ["O", "4e", 0.313, 0.0653, 0.8885], ["O", "4e", 0.4385, 0.124, 0.4054], ["O", "4e", 0.4959, 0.0965, 0.7901]], "relaxed_in": "r²SCAN", "starting_structure": "a calculated one from the Materials Project"}, "values": {"r²SCAN_gap_without_the_coupling_eV": 3.92, "r²SCAN_gap_with_the_coupling_eV": 3.51, "valence_top_at": "Γ", "conduction_bottom_at": "near k = (0.5, 0.33, 0)", "valence_spin_splitting_meV": 0, "valence_spin_splitting_coefficient_α_eV_Å": 0, "conduction_spin_splitting_meV": 0, "conduction_spin_splitting_coefficient_α_eV_Å": 0}, "ground_state": {"method": "r²SCAN", "program": "dft", "energy_above_hull_meV_per_atom": 0, "magnetic_order": "none"}, "notes_on_the_results": {"notes": ["Without the coupling, neither edge is a threefold level that lies clear of the other bands, so no split-off energy is given.", "The remaining notes are on the crystal's structure and ground state.", "The ground state's band edges weren't searched for again with spin–orbit coupling, so its gap with that may be too wide.", "Without spin–orbit coupling, a wide gap in r²SCAN of an oxide of Bi is typically within about 10% of the measured edge of absorption."]}, "run_times": {"this_property": ["r²SCAN+SOC single point with band energies (68 atoms, 18 k-points, with a search for the band edges over many further k-points): 1.7 min on 16 vCPUs (AMD EPYC)."]}}